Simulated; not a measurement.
{"formula": "Y5Co2Ag", "space_group": "I4/mcm", "property": "magnetic ground state among collinear orders", "method": {"name": "r²SCAN", "program": "dft", "known_error": "On metals of V to Ni other than oxides and halides in our tests, it told rightly whether a magnet has a net moment or is an antiferromagnet in 82 of 96, made strong magnets' net moments 14% too large on average, and gave moments to 13 of 22 that have no magnetic order. Its competing phases and elements may have used any of our builds. Put on one zero, their energies agreed within 0.13 meV per atom in nine of ten, but about one magnetic run in fifty ended in another state."}, "notes": ["The moments are spins alone, and a site's is that within a sphere whose radius is about 0.4 of its atom's shortest bond.", "A label such as Y1 counts that element's sites, in the structure's order.", "Moments that are too large can reverse the polarisation's sign, as they do in iron.", "r²SCAN puts the magnetic metals Cr, Fe and Co too low in energy beside many of their compounds, so one that has been made can seem unstable, most of all where that element is among its competing phases.", "In our tests r²SCAN made most magnetic metals' net moments too large, a few by over half. A weak moment can be several times too large, and even a large one may not be real."], "caution": "Some of these results are doubtful; see the notes after them.", "values": {"magnetic_order": "ferrimagnetic", "kind_of_order_is_decided_in_this_method": true, "net_moment_μB_per_formula_unit": 0.1, "magnetisation_T": 0.006, "site_moments_μB": {"Y1": -0.17, "Y2": -0.14, "Co": 1.02, "Ag": 0.03}, "spin_polarisation_at_fermi_level_percent": -7, "list_of_orders": [{"order": "parallel spins on Co", "energy_meV_per_magnetic_atom": 0}, {"order": "spins opposed in none of the Co–Co pairs at 2.95 Å, half at 4.22 Å and all at 6.83 Å", "energy_meV_per_magnetic_atom": 6.8}, {"order": "spins opposed in none of the Co–Co pairs at 2.95 Å, half at 4.22 Å and none at 6.83 Å", "energy_meV_per_magnetic_atom": 9.6}, {"order": "spins opposed in none of the Co–Co pairs at 2.95 Å, none at 4.22 Å and half at 6.83 Å", "energy_meV_per_magnetic_atom": 10.6}, {"order": "spins opposed in all of the Co–Co pairs at 2.95 Å, half at 4.22 Å and half at 6.83 Å", "energy_meV_per_magnetic_atom": 27}]}, "structure": {"cell": {"a": 7.684, "c": 13.015}, "sites": [["Y", "4c", 0, 0, 0], ["Y", "16l", 0.1585, 0.6585, 0.1355], ["Co", "8h", 0.3644, 0.8644, 0], ["Ag", "4a", 0, 0, 0.25]], "relaxed_in": "r²SCAN", "starting_structure": "a calculated one from the Alexandria database"}, "ground_state": {"method": "r²SCAN", "program": "dft", "energy_above_hull_meV_per_atom": 43}, "notes_on_the_results": {"notes": ["By their coarse meshes of k-points, the list's energies can be several meV off.", "The polarisation is averaged over about 0.1 eV, and is negative since it favours the minority spin.", "The sites' moments are largely cancelled by an opposed spin that is spread over the other atoms and between them.", "This is the lowest state found from 11 collinear starts. The list's distances and energies, per Co, are from rougher runs with fewer k-points, on the structure relaxed from parallel spins. With the two compared states relaxed and with the full k-points, the best other state whose large spins aren't parallel lies 4.7 meV per Co higher. The list leaves out further states, from +12.7 up."]}}